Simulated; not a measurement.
{"formula": "Y6AgIn3", "space_group": "P2_1/m", "property": "magnetic ordering temperature, exchange couplings and magnons", "method": {"name": "r²SCAN linear response, with a classical Monte Carlo", "program": "The DFT code and UppASD 6.0.2"}, "notes": ["The spins are turned slightly, with all the electrons free to relax, and the energy is mapped on E = −Σ J e·e over pairs of unit vectors, so a positive J favours parallel spins.", "The model leaves out anisotropy, which can hold a collinear order against a small gain.", "The Curie–Weiss temperature is much rougher than an ordering temperature, and can have the wrong sign where couplings compete.", "A coupling's neighbours are the number of such pairs that an atom of its first site has, on average.", "An element's sites are numbered as they come in the structure."], "caution": "Some of these results are doubtful; see the notes after them.", "structure": {"cell": {"a": 9.272, "b": 5.318, "c": 11.693, "beta": 108.59}, "sites": [["Y", "2e", 0.0358, 0.25, 0.4126], ["Y", "2e", 0.2621, 0.25, 0.0004], ["Y", "2e", 0.3634, 0.25, 0.3337], ["Y", "2e", 0.3999, 0.25, 0.6276], ["Y", "2e", 0.6512, 0.25, 0.1848], ["Y", "2e", 0.837, 0.25, 0.8307], ["Ag", "2e", 0.5475, 0.25, 0.891], ["In", "2e", 0.1218, 0.25, 0.7163], ["In", "2e", 0.7221, 0.25, 0.5313], ["In", "2e", 0.9741, 0.25, 0.1202]], "relaxed_in": "r²SCAN", "starting_structure": "a calculated one from the Alexandria database"}, "values": {"curie_temperature_K": null, "mean_field_temperature_K": null, "curie_weiss_temperature_K": 166, "model_keeps_the_order": false, "magnon_bandwidth_meV": null, "mean_spins_with_what_they_induce_μB": {"Y3": 1.48}, "chief_couplings": [{"pair": "Y3–Y3", "distance_Å": 4.73, "neighbours": 2, "J_meV": 17.7}, {"pair": "Y3–Y3", "distance_Å": 5.32, "neighbours": 2, "J_meV": 0.9}, {"pair": "Y3–Y3", "distance_Å": 8.88, "neighbours": 2, "J_meV": 1.6}, {"pair": "Y3–Y3", "distance_Å": 9.33, "neighbours": 2, "J_meV": -1.3}, {"pair": "Y3–Y3", "distance_Å": 10.69, "neighbours": 4, "J_meV": 0.7}]}, "ground_state": {"method": "r²SCAN", "program": "dft", "energy_above_hull_meV_per_atom": 85, "magnetic_order": "ferromagnetic", "kind_of_order_is_decided_in_this_method": false}, "notes_on_the_results": {"notes": ["In this calculation it is a metal. The moments on Y1 (0.31 μB), Y4 (0.35 μB) and Y5 (0.20 μB) count as induced, and not as spins. Induced moments are by Hirshfeld's partitioning.", "All of one atom's couplings add up to: Y3 +42.8 meV. The model fades them out between 12 and 24 Å, and each sum is of the faded ones, though the chief couplings are given whole.", "Cooled in UppASD, the model ends in a spiral with a period of about 29 Å, 1.8 meV per spin below this order. That gain is 7.7% of the cooled state's energy. In that state the Y3–Y3 pairs at 9.33 Å that are parallel in this order have a mean cosine of −0.81, and the Y3–Y3 pairs at 12.85 Å that are parallel in this order have a mean cosine of −0.81.", "In a classical Monte Carlo (UppASD) the cooled state orders at 83 K, against 177 K in mean field. Since that state isn't the collinear order that was calculated, neither of its temperatures is given as a value. Couplings from small turns may not hold so far from the calculated order, so they suggest only that turning some spins would lower it.", "The response is on a k-mesh of 180 points, with a smearing of 0.1 eV.", "A metal's distant couplings converge slowly. In our test on 142 metals of up to 16 atoms, by the force theorem, a k-mesh 1.5 times as fine, with the couplings faded out by 36 Å, changed the mean-field temperature by a median 1%. It changed those stiffnesses and magnon speeds that we would give as values by a median 3%, and one in ten by over 14%, and it reversed the order's stability against small turns in 9 of the metals.", "The remaining notes are on the crystal's structure and ground state.", "The magnetic order is undecided, since the lowest states are too close to rank with confidence. DFT often gives a metal weak moments that the real one lacks, so this one's may not be real."]}, "run_times": {"this_property": ["r²SCAN single point (20 atoms, 32 k-points, spin-polarised, light settings): 7 s on 16 vCPUs (AMD EPYC).", "r²SCAN single point with exchange couplings (20 atoms, 180 k-points, spin-polarised): 11 min on 60 vCPUs (Intel Xeon).", "UppASD, classical Heisenberg Monte Carlo temperature scan with the model's ground state (2 spins and 200 couplings per cell, supercells of some thousands of spins): 2.6 min on 2 vCPUs (AMD EPYC).", "Together these used 11 vCPU-hours."]}}